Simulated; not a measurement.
{"formula": "Sr2Ag3Au2", "space_group": "C2/m", "property": "Bader charges", "method": {"name": "r²SCAN, with Bader's analysis of the density", "program": "our DFT code", "known_error": "In our tests on over 100 crystals, our DFT code's and VASP's mean charges of an element differed by 0.01 e in the median, and by about 0.3 e at most, in perchlorates, where our DFT code's match a calculation with all the electrons."}, "notes": ["Sites are numbered by element in the order of the structure's list, and are given only where an element's atoms differ by 0.05 e or more.", "A Bader charge is not an oxidation state: in a salt it's usually smaller, and in an alloy it also counts how the atoms share the space.", "Our own script averages the atoms' charges, and gives any maximum of the density on a bond between two like atoms of a non-metal or metalloid to those atoms.", "Electrons between the atoms, as in an electride, count as an atom's unless the density has a maximum there.", "The values leave out spin–orbit coupling."], "structure": {"cell": {"a": 10.669, "b": 4.626, "c": 7.171, "beta": 109.7}, "sites": [["Sr", "4i", 0.3595, 0, 0.232], ["Ag", "2a", 0, 0, 0], ["Ag", "4i", 0.1092, 0, 0.4272], ["Au", "4i", 0.3482, 0, 0.7771]], "relaxed_in": "r²SCAN", "starting_structure": "a calculated one from the Alexandria database"}, "values": {"mean_charges_e": {"Sr": 1.4, "Ag": -0.32, "Au": -0.92}, "charges_of_unlike_sites_e": {"Ag1": -0.27, "Ag2": -0.34}, "mean_basin_volumes_Å3": {"Sr": 19.2, "Ag": 23.7, "Au": 28.5}}, "ground_state": {"method": "r²SCAN", "program": "our DFT code", "energy_above_hull_meV_per_atom": 37, "magnetic_order": "none"}, "run_times": {"this_property": ["Our DFT code, r²SCAN single point with Bader charges (7 atoms, 525 k-points): 23 s on 4 vCPUs (AMD EPYC)."]}}